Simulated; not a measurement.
{"formula": "PuRuB2", "space_group": "Pnma", "property": "magnetic ground state among collinear orders", "method": {"name": "r²SCAN", "program": "dft", "known_error": "On compounds of Ce, Yb and the actinides in our tests, it told rightly whether a magnet has a net moment or is an antiferromagnet in 29 of 41, and gave moments to 30 of 43 that have no magnetic order."}, "notes": ["The moments are spins alone, and a site's is that within a sphere whose radius is about 0.4 of its atom's shortest bond.", "The values with spin–orbit coupling rest on a further run, with no atom moved and the spins started along c. All the others leave it out.", "The polarisation is averaged over about 0.1 eV.", "A partly filled 5f shell has several states in r²SCAN, and a calculation can end in one that is up to 0.1 eV per atom above the lowest, with another gap and another ranking of the magnetic orders. In our tests, r²SCAN's volumes for metals with moments on plutonium ran from 6% too small to 10% too large.", "The moments on plutonium are the spins alone, without the orbital moment, which opposes the spin and is usually as large or larger. The real moments on plutonium, and their order, may be quite different, and in many such metals they vanish. With five 5f electrons plutonium's real moment is about 1 μB at most, and with six it is zero, so a larger spin here doesn't mean a larger real moment.", "DFT can miss strong correlation in the 5f bands of plutonium, so the real states at the Fermi level may be quite different.", "r²SCAN can give a metal moments that are too large, or that the real one lacks, and can choose the wrong order."], "caution": "Some of these results are doubtful; see the notes after them.", "values": {"magnetic_order": "ferromagnetic", "kind_of_order_is_decided_in_this_method": true, "net_moment_μB_per_formula_unit": 4.29, "magnetisation_T": 1.0, "site_moments_μB": {"Pu": 4.2, "Ru": -0.25, "B": -0.04}, "spin_polarisation_at_fermi_level_percent": 65, "with_spin_orbit": {"sizes_of_spin_moments_μB": {"Pu": 3.95, "Ru": 0.22}, "net_spin_moment_μB_per_formula_unit": 4.07}, "without_it_on_the_same_k_points": {"sizes_of_spin_moments_μB": {"Pu": 4.2, "Ru": 0.25}, "net_spin_moment_μB_per_formula_unit": 4.28}, "list_of_orders": [{"order": "parallel spins", "energy_meV_per_magnetic_atom": 0}, {"order": "spins opposed in none of the Pu–Pu pairs at 3.13 Å, half at 3.36 Å and none at 6.44 Å", "energy_meV_per_magnetic_atom": 12.9}, {"order": "spins opposed in half of the Pu–Pu pairs at 3.13 Å, none at 3.36 Å and all at 6.44 Å", "energy_meV_per_magnetic_atom": 14.2}, {"order": "spins opposed in half of the Pu–Pu pairs at 3.13 Å, half at 3.36 Å and none at 6.44 Å", "energy_meV_per_magnetic_atom": 17.5}, {"order": "spins opposed in all of the Pu–Pu pairs at 3.13 Å, all at 3.36 Å and none at 6.44 Å", "energy_meV_per_magnetic_atom": 19.1}]}, "structure": {"cell": {"a": 5.786, "b": 5.368, "c": 6.436}, "sites": [["Pu", "4c", 0.0021, 0.25, 0.1567], ["Ru", "4c", 0.3075, 0.25, 0.815], ["B", "8d", 0.1263, 0.0885, 0.5365]], "relaxed_in": "r²SCAN", "starting_structure": "a calculated one from the Materials Project"}, "ground_state": {"method": "r²SCAN", "program": "dft", "energy_above_hull_meV_per_atom": 0}, "notes_on_the_results": {"notes": ["By their coarse meshes of k-points, the list's energies can be several meV off.", "This is the lowest state found from 12 collinear starts. The list's distances and energies, per Pu, are from rougher runs with fewer k-points, on the structure relaxed from parallel spins. With the two compared states relaxed and with the full k-points, the best other state of short period lies 12.6 meV per Pu higher. An order that turns over less often, as with two layers up and two down, lies closer to parallel spins, at +10.8 meV per Pu with the full k-points, but isn't counted as the best other state. The list leaves out further states, from +21 up."]}}